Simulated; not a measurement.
{"formula": "Tl5Sb2Br12", "space_group": "C2/m", "property": "Bader charges", "method": {"name": "r²SCAN+rVV10, with Bader's analysis of the density", "program": "our DFT code", "known_error": "In our tests on over 100 crystals, our DFT code's and VASP's mean charges of an element differed by 0.01 e in the median, and by about 0.3 e at most, in perchlorates, where our DFT code's match a calculation with all the electrons."}, "notes": ["Sites are numbered by element in the order of the structure's list, and are given only where an element's atoms differ by 0.05 e or more.", "A Bader charge is not an oxidation state: in a salt it's usually smaller, and in an alloy it also counts how the atoms share the space.", "Our own script averages the atoms' charges, and gives any maximum of the density on a bond between two like atoms of a non-metal or metalloid to those atoms.", "The values leave out spin–orbit coupling.", "The remaining notes are on the crystal's structure and ground state.", "r²SCAN+rVV10 can choose the wrong magnetic order, or give one to a crystal that really has none."], "caution": "The crystal's structure or ground state is in some doubt; see the notes after the results.", "values": {"mean_charges_e": {"Tl": 0.74, "Sb": 1.41, "Br": -0.54}, "charges_of_unlike_sites_e": {"Tl1": 0.88, "Tl2": 0.7, "Tl3": 0.7, "Br1": -0.49, "Br2": -0.46, "Br3": -0.57, "Br4": -0.58}, "mean_basin_volumes_Å3": {"Tl": 31.3, "Sb": 20.4, "Br": 37.0}}, "structure": {"cell": {"a": 18.304, "b": 8.11, "c": 9.592, "beta": 114.5}, "sites": [["Tl", "2a", 0, 0, 0], ["Tl", "4i", 0.2504, 0, 0.0259], ["Tl", "4i", 0.2987, 0, 0.6266], ["Sb", "4h", 0, 0.2595, 0.5], ["Br", "4i", -0.0257, 0, 0.6733], ["Br", "4i", 0.5046, 0, 0.2904], ["Br", "8j", 0.1239, 0.2543, 0.079], ["Br", "8j", 0.1652, 0.2571, 0.6635]], "relaxed_in": "r²SCAN+rVV10", "starting_structure": "a calculated one from the Alexandria database"}, "ground_state": {"method": "r²SCAN+rVV10", "program": "our DFT code", "energy_above_hull_meV_per_atom": 85, "magnetic_order": "antiferromagnetic"}, "notes_on_the_results": {"notes": ["The remaining notes are on the crystal's structure and ground state.", "The crystal's relaxation moved far from the starting structure.", "The ground state's band edges weren't searched for again with spin–orbit coupling, so its gap with that may be too wide.", "In r²SCAN+rVV10, a gap as narrow as this crystal's is often half the real one, or less."]}, "run_times": {"this_property": ["Our DFT code, r²SCAN+rVV10 single point with Bader charges (38 atoms, 36 k-points, spin-polarised): 2.2 min on 16 vCPUs (Intel Xeon)."]}}